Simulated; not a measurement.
{"formula": "Ca6Au5Ge", "space_group": "Cmmm", "property": "vacancy", "of": {"defect": "Au vacancy", "site": ["Au", "2b", 0.5, 0, 0], "charge": 0}, "method": {"name": "r²SCAN supercell, relaxed in a fixed cell", "program": "dft", "known_error": "In 25 pure metals the vacancy's energy was 0.3 eV from the measured one on average and up to 1.1 eV off; no alloy or metallic compound was checked, and of magnetic compounds only two oxides, whose O vacancies were 0.3 and 0.9 eV too high."}, "notes": ["It is in a supercell of 48 atoms that repeats every 10.7 Å.", "Its cell was run without spin, so no moment was looked for.", "In the compound the chemical potential of Au is at most its element's, and wherever it is lower, the vacancy costs less by as much.", "An element's sites are numbered in the order in which the structure lists them.", "The values leave out spin–orbit coupling."], "structure": {"cell": {"a": 5.063, "b": 15.185, "c": 7.349}, "sites": [["Ca", "4k", 0, 0, 0.2509], ["Ca", "8n", 0, 0.3348, 0.2522], ["Au", "2b", 0.5, 0, 0], ["Au", "4i", 0, 0.1676, 0], ["Au", "4j", 0, 0.1666, 0.5], ["Ge", "2c", 0.5, 0, 0.5]], "relaxed_in": "r²SCAN", "starting_structure": "a calculated one from the Alexandria database"}, "values": {"formation_energy_with_its_atom_put_in_its_element_eV": 1.26, "the_same_with_no_atom_moved_eV": 1.3, "element_as": "fcc Au (space group Fm-3m)", "change_of_net_moment_muB": null}, "ground_state": {"method": "r²SCAN", "program": "dft", "energy_above_hull_meV_per_atom": 44, "magnetic_order": "none"}, "notes_on_the_results": {"notes": ["Of the sites that DFT relaxed, the cheapest is Au1.", "Relaxing moves the nearest atoms: 8 Ca by 0.03 Å outwards; 4 Au by 0.02 Å inwards; 2 Ge by 0.08 Å inwards.", "A learned potential (PET-OMat) gave DFT its first guesses, and found no other low minimum by pushing the atoms around this vacancy. Also relaxed: Au3, 0.04 eV higher (its largest move is Au's 0.06 Å); Au2, 0.18 eV higher (its largest move is Au's 0.04 Å). Part of that comparison is only on the relaxation's coarser k-points.", "The remaining notes are on the crystal's structure and ground state.", "The crystal's relaxation began in space group P2/m with 12 atoms in the primitive cell, and ended within 0.03 Å of the higher symmetry of space group Cmmm."]}, "run_times": {"this_property": ["The learned potential PET-OMat, relaxations of a supercell with a vacancy (47 atoms, 3 defect positions): 30 s on 16 vCPUs (AMD EPYC).", "r²SCAN relaxation in a fixed cell, 4 runs (18 k-points, 4 steps): from 18 s to 43 s (both of those: 47 atoms) on 16 vCPUs, summing to 2.0 min.", "r²SCAN single point, 2 runs (12 atoms): 19 s (72 k-points) and 85 s (480 k-points) on 4 vCPUs (Intel Xeon 6975P-C).", "r²SCAN single point, 5 runs (47 atoms): from 23 s (18 k-points) to 3.1 min (120 k-points) on 16 vCPUs, summing to 8.0 min.", "Together these used 2.9 vCPU-hours.", "Its runs, timed or not, include those on the perfect crystal, but not any shared ones behind its element's energy."]}}